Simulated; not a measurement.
{"formula": "CsYBe2Br8", "space_group": "R-3", "property": "relaxed structure and formation energy", "method": {"name": "r²SCAN+rVV10", "program": "dft"}, "notes": ["The hull is built from a list of measured and predicted phases of these elements, in the same method. Most of those were relaxed by a learned potential and then loosely by DFT, which in a few left the potential's cell as it was.", "In our tests the cohesive energies of 22 transition metals missed by 0.4 eV per atom on average, and a compound carries its elements' errors in proportion.", "A label such as Br1 counts that element's sites, in the structure's order.", "Our list of phases has no other structure of this formula, so none was compared.", "The gap of a halide in r²SCAN+rVV10 is typically 25 to 35% too narrow, by our tests."], "caution": "Some of these results are doubtful; see the notes after them.", "values": {"formation_energy_eV_per_atom": -1.626, "energy_above_hull_meV_per_atom": 30, "cohesive_energy_eV_per_atom": 3.69, "band_gap_eV": 3.63, "gap_is_direct": false, "least_direct_gap_eV": 3.67, "density_g_per_cm3": 4.1, "volume_Å3_per_atom": 29.68, "magnetic_order": "none", "dimensions_of_bonding": 3, "is_polar": false, "nearest_neighbours_Å": {"Be–Br": 2.09, "Y–Br": 2.8, "Cs–Br": 3.8}, "neighbours": {"Cs": "12 Br (6 at 3.80 and 6 at 3.84 Å) [CsBr₁₂ cuboctahedron]", "Y": "6 Br at 2.80 Å [YBr₆ octahedron]", "Be": "4 Br (1 at 2.09 and 3 at 2.23 Å) [BeBr₄ tetrahedron]", "Br1": "1 Be at 2.09 Å and 3 Cs at 3.80 Å", "Br2": "1 Be at 2.23 Å, 1 Y at 2.80 Å and 1 Cs at 3.84 Å"}, "lowest_mixture_of_other_formulas": [{"formula": "CsY2Br7", "space_group": "Pnma", "share_of_atoms": 0.417, "formation_energy_eV_per_atom": -2.16, "structure_is_by_analogy": true}, {"formula": "CsBe2Br5", "space_group": "C2", "share_of_atoms": 0.333, "formation_energy_eV_per_atom": -1.417, "structure_is_by_analogy": true}, {"formula": "BeBr2", "space_group": "Ibam", "share_of_atoms": 0.25, "formation_energy_eV_per_atom": -1.137, "structure_is_from": "the Materials Project"}], "energy_above_that_mixture_meV_per_atom": 30}, "structure": {"cell": {"a": 6.561, "c": 28.658}, "sites": [["Cs", "3a", 0, 0, 0], ["Y", "3b", 0, 0, 0.5], ["Be", "6c", 0, 0, 0.2509], ["Br", "6c", 0, 0, 0.3238], ["Br", "18f", -0.0077, 0.3148, 0.2236]], "relaxed_in": "r²SCAN+rVV10", "before_relaxation": {"source": "a calculated one from the Alexandria database", "space_group": "R-3", "cell": {"a": 6.666, "c": 31.757}, "sites": [["Cs", "3a", 0, 0, 0], ["Y", "3b", 0, 0, 0.5], ["Be", "6c", 0, 0, 0.2431], ["Br", "6c", 0, 0, 0.3098], ["Br", "18f", 0.0005, 0.3163, 0.2194]]}}, "notes_on_the_results": {"notes": ["DFT reaches this structure both by itself and after a learned potential has taken the relaxation's first steps. No distortion of lower symmetry was looked for, except any that an order of spins or orbitals brings, so the crystal may be unstable against one.", "The crystal's relaxation moved far from the starting structure.", "Through its 6 Br, Y shares corners with 6 Be. Through its 4 Br, Be shares corners with 3 Y. That count leaves out Cs.", "The formation energy is relative to bcc Cs, hcp Y (ferromagnetic in r²SCAN+rVV10, unlike the real metal; the moments lower that metal by about 40 meV per Y atom), hcp Be and solid Br₂.", "No moments survive from a start with parallel spins.", "The band gap is indirect, from a point near k = (0.33, 0.35, 0.26) to the zone-boundary point k = (0, 0.5, 1). The least direct gap lies at a point near k = (0.63, −0.35, 0.2). Here k is in the reciprocal axes of the conventional cell."], "on_the_method": {"known_error": "On compounds with a large volume per atom in our tests, it missed measured formation enthalpies by 0.06 eV per atom and volumes by 1.7% on average. Its competing phases and elements may have used any of our builds. Put on one zero, their energies agreed within 0.13 meV per atom in nine of ten, but about one magnetic run in fifty ended in another state."}}, "run_times": {"relaxation_and_ground_state": ["The learned potential PET-MAD, first guess at the structure, which DFT may not use (12 atoms): 12 s on 4 vCPUs (Intel Xeon).", "r²SCAN+rVV10 single point, 3 runs (12 atoms): from 10 s (32 k-points, spin-polarised) to 18 s (108 k-points) on 4 vCPUs (Intel Xeon), summing to 43 s.", "r²SCAN+rVV10 relaxation, 2 runs (12 atoms, 6 steps): 8 s (25 k-points) and 12 s (32 k-points) on 16 vCPUs (Intel Xeon).", "r²SCAN+rVV10 relaxation (12 atoms, 25 k-points, 2 steps): 12 s on 4 vCPUs (Intel Xeon).", "r²SCAN+rVV10 single point with band energies, 3 runs (12 atoms, 32 k-points): from 7 s (bands at 45 k-points) to 11 s (bands at 66 k-points) on 16 vCPUs (Intel Xeon), summing to 29 s.", "Together these used 18 vCPU-minutes."]}}